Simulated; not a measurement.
{"formula": "Zn4P6ON12", "space_group": "I-43m", "property": "point defect", "of": {"defect": "interstitial H"}, "method": {"name": "r²SCAN supercell at one k-point, searched from several starting structures in PBEsol, corrected for its size, and set against HSE06's band edges", "program": "VASP 6.6.1, with our DFT code for the band edges and the permittivity, and pydefect 0.10.1 for the correction", "known_error": "Hydrogen's levels were 0.07 eV from measured ones on average in eight semiconductors, though in wide gaps it came out deep where a shallow state is also seen; formation energies were 0.5 eV off for Schottky and Frenkel pairs, nearly all in halides, and a like calculation of neutral oxygen vacancies was 0.8 eV off."}, "notes": ["Charges from +1 to −1 were calculated, in a supercell of 92 atoms whose images lie 11.3 Å apart. There, at one mean-value k-point, away from Γ, VASP relaxed eleven defect structures with PBEsol, and then, with r²SCAN, the best at each charge that the defect held. A relaxation stops, often at its first step in the second functional, once it is predicted to gain under 4 meV more in the first or 8 meV in the second, and that gain is counted. One that runs out of steps may have up to 50 meV left. The size correction (after Kumagai and Oba) uses a static permittivity of 8.6.", "Only its likeliest places were calculated, so a lower one may have been missed. Only the nearest neighbours are listed, so longer bonds may be left out. HSE06 often makes so wide a gap too narrow, by a few tenths of an eV or, in the widest, by over 2 eV, so levels may lie further from one edge or both than is given, and one just inside the true gap may be missed. The edges' error also passes into the formation energies of charged states, and of those with a shallow or localised carrier.", "The remaining notes are on the crystal's structure and ground state.", "The gap in r²SCAN is typically 20 to 30% too narrow, by our tests."], "caution": "Some of these results are doubtful; see the notes after them.", "values": {"host_band_gap_eV": 4.64, "stable_charges": [1, -1], "transition_levels": [{"charges": "+1/-1", "above_valence_band_eV": 3.08, "below_conduction_band_eV": 1.56}], "formation_energy_with_fermi_level_at_valence_band_top_eV": {"+1": -1.06, "-1": 5.1}, "formation_energy_with_fermi_level_in_mid_gap_eV": 1.26, "growth_for_these_energies": {"favours_the_defect": "most", "chemical_potentials_from_elements_at_0_K_eV": {"H": -0.71}, "in_equilibrium_with": ["H₂ gas at 1000 K and 1 bar"]}}, "structure": {"cell": {"a": 8.023}, "sites": [["Zn", "8c", 0.1483, 0.1483, 0.1483], ["P", "12d", 0.25, 0.5, 0], ["O", "2a", 0, 0, 0], ["N", "24g", 0.1374, 0.1374, 0.4015]], "relaxed_in": "r²SCAN", "starting_structure": "a calculated one from the Materials Project"}, "ground_state": {"method": "r²SCAN", "program": "our DFT code", "energy_above_hull_meV_per_atom": 0, "magnetic_order": "none"}, "notes_on_the_results": {"notes": ["Aligned by the mean electrostatic potential, HSE06's valence-band top lies 0.68 eV below r²SCAN's, and its conduction-band bottom 0.44 eV above r²SCAN's, whose gap is 3.53 eV with the supercell's settings. Unless it is said below, a deep level stays put while those edges move, so its depth changes by that edge's shift.", "The level (+1/−1) takes more than one electron at once (negative U), and there the charge 0 lies 0.57 eV higher with its electron self-trapped (and its self-interaction taken out).", "At a charge of +1, it has 1 N at 1.04 Å. At a charge of −1, it has 2 Zn at 1.80 Å and 1 O at 2.19 Å.", "These further numbers aren't settled. The distortion that traps the electron costs 1.18 eV, so that its light would peak at 2.46 eV.", "With the Fermi level at the valence-band top, the formation energy is 2.59 eV at a charge of 0. By these runs that charge is never stable.", "H₂ is taken as no richer than at 1000 K and 1 bar, and all else is at 0 K. Steam and hydrogen's other gaseous compounds are counted only as solids at 0 K, so in a crystal that hydrogen reduces easily the true formation energy is higher. With the Fermi level less than 1.06 eV above the valence-band top its energy is below zero, so it would form until it had pushed the Fermi level back."]}, "run_times": {"this_property": ["Our DFT code, r²SCAN single point (23 atoms, 32 k-points): 6 s on 4 vCPUs (Intel Xeon 6975P-C).", "Our DFT code, HSE06 single point with band energies (23 atoms, 3×3×3 k-mesh, bands at 4 k-points): 37 s on 16 vCPUs (AMD EPYC).", "Our DFT code, r²SCAN single point with band energies (23 atoms, 5×5×5 k-mesh, bands at 4 k-points): 12 s on 4 vCPUs (Intel Xeon 6975P-C).", "Our DFT code, r²SCAN DFPT Γ-point phonons, permittivity and Born charges with their ground state (23 atoms, 32 k-points, further k-points of its own for the field's response): 49 s on 16 vCPUs (AMD EPYC).", "pydefect, finite-size charge corrections, 18 runs: 2 to 4 s each on 4 vCPUs (Intel Xeon), summing to 41 s.", "Its runs, timed or not, include those on the perfect crystal, and any on an element, but not those behind its hull of competing phases."]}}